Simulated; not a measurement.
{"formula": "Ca2AuN", "space_group": "Cmcm", "property": "orbital make-up of the electronic states", "method": {"name": "r²SCAN, with Löwdin's projections of the states", "program": "our DFT code", "known_error": "In our tests on 61 crystals, our DFT code and VASP agreed within 0.05 eV on a centre and 1 point on a share nine times in ten, but another choice of orbitals often changes a share by 10 to 60% of itself, and typically moves a centre by 0.1 eV, or by 0.3 for an early metal's d and 0.7 for a metal's p."}, "notes": ["Our DFT code projects the states on free atoms' orbitals, made orthogonal by Löwdin's method, and our own script averages over energy, so counts and shares are approximate.", "A shell's centre is the mean energy of the middle 80% of its filled states, over all its element's atoms, and its marks are the means around their 10% and 90% points. Its count includes its share of the bonds, so a formally empty shell has one too.", "What a shell has below the lowest energy that is counted, as in the 2s bands of N, O and F, is left out, so its count can be short.", "Energies are from the Fermi level, and states are counted down to −12 eV. A shell may have gaps between its marks, so its centre is a mean and needn't be a level. Weight in a distant band can pull a mark far out, and the centre too.", "Densities of states are of both spins, and are converged to about 5%, except beside narrow peaks and in dips. Those at the Fermi level are averaged over about 0.1 eV, so beside a steep edge they take in its tail.", "The empty d shell of Ca is projected on for the shares, and not for the counts.", "The d shell of Ca is wide enough to take in part of the neighbours' states, so its weight at the Fermi level can be too high.", "These states are calculated without spin–orbit coupling, which would split Au 5d."], "caution": "Some of these results are doubtful; see the notes after them.", "values": {"filled_shells": {"Au 5d": {"electrons_per_atom": 9.9, "centre_eV": -4.17, "lower_mark_eV": -5.1, "upper_mark_eV": -3.1}, "N 2p": {"electrons_per_atom": 4.8, "centre_eV": -1.26, "lower_mark_eV": -2.1, "upper_mark_eV": -0.8}}, "states_at_the_fermi_level_per_eV_per_atom": 0.076, "mean_states_per_eV_per_atom_in_ranges_from_the_fermi_level": {"−1.5 to 0 eV": 0.74, "−0.3 to 0 eV": 0.11, "0 to 0.3 eV": 0.072, "0 to 1.5 eV": 0.26}, "shares_at_the_fermi_level_percent": {"Ca 3d": 26, "N 2p": 23, "Au 5d": 3, "the rest": 48}, "states_at_the_fermi_level_per_eV_per_atom_of_its_element": {"Ca 3d": 0.04, "Au 5d": 0.01, "N 2p": 0.069}}, "structure": {"cell": {"a": 3.533, "b": 18.124, "c": 4.915}, "sites": [["Ca", "4c", 0, 0.1044, 0.25], ["Ca", "4c", 0, 0.2838, 0.25], ["Au", "4c", 0, 0.4596, 0.25], ["N", "4c", 0, 0.6932, 0.25]], "relaxed_in": "r²SCAN", "starting_structure": "a measured one from the Crystallography Open Database"}, "ground_state": {"method": "r²SCAN", "program": "our DFT code", "energy_above_hull_meV_per_atom": 0, "magnetic_order": "none"}, "notes_on_the_results": {"notes": ["Within 1.5 eV of the Fermi level the density of states, per eV and atom and averaged over about 0.1 eV, is highest (1.98) at −1.00 eV. It stays above half of that from −1.33 to −0.83 eV. Within 1.5 eV of the Fermi level it is lowest (0.042) at +0.05 eV.", "The rest of the states lies in shells that aren't named, such as most elements' outer s, or in no orbital, as between the atoms. At the Fermi level it is so large that the named shells are a poor description. Most metals' empty p shells aren't projected on, so their neighbours' counts and shares take in part of that weight.", "The remaining notes are on the crystal's structure and ground state.", "The ground state's bands, in r²SCAN, touch or overlap only slightly, and that functional can close a real gap."]}, "run_times": {"this_property": ["Our DFT code, r²SCAN single point with density of states, 2 runs (8 atoms, 486 k-points, 5,054-point k-mesh for the density of states): 49 to 50 s each on 16 vCPUs (AMD EPYC).", "Of these, the runs added for the analysis of the shells used 13 vCPU-minutes.", "Of these, the runs added for the analysis of the Fermi level used 13 vCPU-minutes."]}}